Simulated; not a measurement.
{"formula": "NaAl5Ti2O12", "space_group": "Pbam", "property": "relaxed structure and formation energy", "method": {"name": "r²SCAN", "program": "dft", "known_error": "On oxides and halides in our tests, it missed measured formation enthalpies by 0.07 eV per atom and volumes by 1% on average. Its competing phases and elements may have used any of our builds. Put on one zero, their energies agreed within 0.13 meV per atom in nine of ten, but about one magnetic run in fifty ended in another state."}, "notes": ["A learned potential took the relaxation's first steps, and DFT finished it. No distortion of lower symmetry was looked for, except any that an order of spins or orbitals brings, so the crystal may be unstable against one.", "The hull is built from a list of measured and predicted phases of these elements, in the same method. Most of those were relaxed by a learned potential and then loosely by DFT, which in a few left the potential's cell as it was.", "In our tests the cohesive energies of 22 transition metals missed by 0.4 eV per atom on average, and a compound carries its elements' errors in proportion.", "A label such as Al1 counts that element's sites, in the structure's order.", "The formation energy is relative to bcc Na, fcc Al, ω-Ti (lower in r²SCAN than its usual form) and O₂ molecules.", "Our list of phases has no other structure of this formula, so none was compared.", "In a wide-gap oxide of Ti, V, Nb, Ta, Mo or W, the gap in r²SCAN is typically 0 to 15% below the measured edge of absorption, by our tests."], "values": {"formation_energy_eV_per_atom": -3.231, "energy_above_hull_meV_per_atom": 0, "cohesive_energy_eV_per_atom": 6.36, "band_gap_eV": 3.24, "gap_is_direct": true, "least_direct_gap_eV": 3.24, "density_g_per_cm3": 3.64, "volume_Å3_per_atom": 10.15, "magnetic_order": "none", "dimensions_of_bonding": 3, "is_polar": false, "nearest_neighbours_Å": {"Al–O": 1.74, "Ti–O": 1.81, "Na–O": 2.48}, "neighbours": {"Na": "6 O (4 at 2.48 and 2 at 2.51 Å)", "Al1 and Al3": "6 O at 1.88 to 1.96 Å [AlO₆ octahedron, angles 81 to 100°]", "Al2": "4 O (2 at 1.74, 1 at 1.77 and 1 at 1.79 Å) [AlO₄ tetrahedron, angles 107 to 114°]", "Ti": "6 O at 1.81 to 2.17 Å [TiO₆ octahedron, uneven bonds, angles 78 to 99°]", "O1": "1 Ti at 1.81 Å and 2 Al at 1.92 Å", "O2": "3 Al (1 at 1.79 and 2 at 1.96 Å) and 1 Ti at 2.17 Å", "O3": "3 Al (1 at 1.77 and 2 at 1.90 Å) and 1 Na at 2.51 Å", "O4": "1 Al at 1.88 Å and 2 Ti at 1.93 Å", "O5": "3 Al (2 at 1.74 and 1 at 1.88 Å)", "O6": "1 Al at 1.94 Å, 2 Ti at 2.00 Å and 2 Na at 2.48 Å"}, "shortest_distances_of_other_pairs_Å": {"Na–Na": 2.92, "Al–Al": 2.92, "Ti–Ti": 2.92, "Al–Ti": 3.06, "Na–Ti": 3.27, "Na–Al": 3.38}, "lowest_mixture_of_other_formulas": [{"formula": "Al2O3", "space_group": "R-3c", "share_of_atoms": 0.625, "formation_energy_eV_per_atom": -3.308, "structure_is_from": "the Materials Project"}, {"formula": "Na2Ti6O13", "space_group": "C2/m", "share_of_atoms": 0.225, "formation_energy_eV_per_atom": -3.157, "structure_is_from": "the Materials Project"}, {"formula": "Na4Ti5O12", "space_group": "P-3", "share_of_atoms": 0.15, "formation_energy_eV_per_atom": -2.984, "structure_is_from": "the Materials Project"}], "energy_above_that_mixture_meV_per_atom": -6}, "measured": ["Measured at an unlisted temperature: a = 9.080 Å, b = 15.519 Å and c = 2.919 Å (Mumme and Wadsley, Acta Crystallographica 23, 754, 1967; COD 2310454). The relaxed volume is 1.3% smaller. In the measured cell, the relaxed fractional coordinates put every atom within 0.10 Å of its measured place.", "Measured: density 3.6 g/cm³ (single crystal, X-ray density, Weissenberg X-ray diffraction).", "Measured: volume 10.28 Å³/atom (diffraction)."], "structure": {"cell": {"a": 9.074, "b": 15.354, "c": 2.915}, "sites": [["Na", "2a", 0, 0, 0], ["Al", "2d", 0, 0.5, 0.5], ["Al", "4g", 0.1877, 0.3533, 0], ["Al", "4h", 0.0137, 0.8014, 0.5], ["Ti", "4g", 0.2328, 0.6428, 0], ["O", "4g", 0.1077, 0.5506, 0], ["O", "4g", 0.1051, 0.2472, 0], ["O", "4g", 0.1175, 0.8521, 0], ["O", "4h", 0.141, 0.7049, 0.5], ["O", "4h", 0.1317, 0.4058, 0.5], ["O", "4h", 0.131, 0.1053, 0.5]], "relaxed_in": "r²SCAN", "before_relaxation": {"source": "a measured one from the Crystallography Open Database", "space_group": "Pbam", "cell": {"a": 9.08, "b": 15.519, "c": 2.919}, "sites": [["Na", "2a", 0, 0, 0], ["Al", "2d", 0, 0.5, 0.5], ["Al", "4g", 0.1931, 0.3553, 0], ["Al", "4h", 0.0098, 0.7999, 0.5], ["Ti", "4g", 0.2294, 0.6449, 0], ["O", "4g", 0.105, 0.5513, 0], ["O", "4g", 0.1098, 0.2481, 0], ["O", "4g", 0.11, 0.8534, 0], ["O", "4h", 0.1319, 0.7059, 0.5], ["O", "4h", 0.1338, 0.4072, 0.5], ["O", "4h", 0.1362, 0.1108, 0.5]]}}, "notes_on_the_results": {"notes": ["Through its 6 O, Na shares edges with 2 Na, 4 Al and 2 Ti, and corners with 2 Al and 4 Ti. Through its 6 O, Al1 shares edges with 2 Al, and corners with 4 Al (Al–O–Al 123°) and 4 Ti. Through its 4 O, Al2 shares corners with 1 Na, 8 Al (Al–O–Al 114 to 125°) and 1 Ti. Through its 6 O, Al3 shares edges with 2 Na, 2 Al and 2 Ti, and corners with 4 Al (Al–O–Al 120 to 125°) and 2 Ti. Through its 6 O, Ti shares edges with 1 Na, 2 Al and 2 Ti, and corners with 2 Na and 5 Al.", "The relaxed crystal is itself among the listed phases, one from the Materials Project, and the Materials Project or the COD lists a sample in its space group.", "No moments survive from a start with parallel spins.", "The band gap is direct, at Γ. The valence bands are as high at a point near k = (0.22, 0, 0), to within 0.01 eV. Here k is in the reciprocal axes of the conventional cell."]}, "run_times": {"relaxation_and_ground_state": ["The learned potential PET-MAD, first guess at the structure, which DFT may not use (40 atoms): 16 s on 4 vCPUs (AMD EPYC).", "r²SCAN single point, 2 runs (40 atoms): 12 s (108 k-points) and 14 s (24 k-points, spin-polarised) on 16 vCPUs (AMD EPYC).", "r²SCAN relaxation (40 atoms, 24 k-points, 5 steps): 10 s on 16 vCPUs (AMD EPYC).", "r²SCAN single point with band energies, 2 runs (40 atoms, 24 k-points): 9 s (bands at 11 k-points) and 16 s (bands at 58 k-points) on 16 vCPUs (AMD EPYC).", "Together these used 17 vCPU-minutes."]}}